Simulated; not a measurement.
{"formula": "CaAl2", "space_group": "P6_3/mmc", "property": "relaxed structure and formation energy", "method": {"name": "r²SCAN", "program": "dft", "known_error": "On alloys and other crystals with few anions or none in our tests, it missed measured formation enthalpies by 0.05 eV per atom and volumes by 1.5% on average. Its competing phases and elements may have used any of our builds. Put on one zero, their energies agreed within 0.13 meV per atom in nine of ten, but about one magnetic run in fifty ended in another state."}, "notes": ["A learned potential took the relaxation's first steps, and DFT finished it. No distortion of lower symmetry was looked for, except any that an order of spins or orbitals brings, so the crystal may be unstable against one.", "The hull is built from a list of measured and predicted phases of these elements, in the same method. Most of those were relaxed by a learned potential and then loosely by DFT, which in a few left the potential's cell as it was.", "The states at the Fermi level are averaged over about 0.1 eV.", "The formation energy is relative to fcc Ca and fcc Al."], "values": {"formation_energy_eV_per_atom": -0.327, "energy_above_hull_meV_per_atom": 36, "cohesive_energy_eV_per_atom": 3.42, "band_gap_eV": 0.0, "states_at_fermi_level_per_eV_per_atom": 0.14, "unenhanced_sommerfeld_coefficient_mJ_per_K2_per_mol_of_atoms": 0.34, "density_g_per_cm3": 2.3, "volume_Å3_per_atom": 22.62, "magnetic_order": "none", "dimensions_of_bonding": 3, "is_polar": false, "nearest_neighbours_Å": {"Al–Al": 2.74, "Ca–Al": 3.07}, "neighbours": {"Ca": "12 Al (6 at 3.07 and 6 at 3.43 Å) and 2 Ca at 3.68 Å", "Al": "4 Al (3 at 2.74 and 1 at 3.04 Å) and 6 Ca (3 at 3.07 and 3 at 3.43 Å)"}, "lowest_mixture_of_other_formulas": [{"formula": "Ca7Al13", "space_group": "P-3m1", "share_of_atoms": 0.889, "formation_energy_eV_per_atom": -0.346, "structure_is_by_analogy": true}, {"formula": "CaAl4", "space_group": "I4/mmm", "share_of_atoms": 0.111, "formation_energy_eV_per_atom": -0.217, "structure_is_from": "the Materials Project"}], "energy_above_that_mixture_meV_per_atom": 5}, "measured": ["Measured on CaAl2 (Fd-3m): density 2.405 g/cm³ (X-ray density).", "Measured on CaAl2 (Fd-3m): formation enthalpy -100 kJ/mol.", "Measured on CaAl2 (Fd-3m): formation enthalpy -100 kJ/mol, or -0.346 eV/atom.", "Measured on CaAl2 (Fd-3m): volume 21.49 Å³/atom (diffraction)."], "structure": {"cell": {"a": 4.617, "c": 7.351}, "sites": [["Ca", "2b", 0, 0, 0.25], ["Al", "4f", "1/3", "2/3", 0.043]], "relaxed_in": "r²SCAN", "before_relaxation": {"source": "a calculated one from the Alexandria database", "space_group": "P6_3/mmc", "cell": {"a": 4.634, "c": 7.299}, "sites": [["Ca", "2b", 0, 0, 0.25], ["Al", "4f", "1/3", "2/3", 0.0405]]}}, "notes_on_the_results": {"notes": ["The crystal lies 36 meV per atom above another structure of this formula, a measured one (COD 1010450) in space group Fd-3m. That structure has a formation energy of −0.363 eV per atom and 21.2 Å³ per atom, and is listed with 6 atoms in its primitive cell. On its own mesh of k-points, that structure's gap is zero in r²SCAN.", "No moments survive from a start with parallel spins.", "Its electrons could fill whole bands, but these overlap the next by at least 1.14 eV."]}, "run_times": {"relaxation_and_ground_state": ["The learned potential PET-MAD, first guess at the structure, which DFT may not use (6 atoms): 7 s on 4 vCPUs (AMD EPYC).", "r²SCAN single point, 4 runs (6 atoms): from 5 s (320 k-points, light settings) to 8 s (320 k-points, spin-polarised, light settings) on 4 vCPUs (Intel Xeon), summing to 25 s.", "r²SCAN relaxation (6 atoms, 320 k-points, 5 steps): 9 s on 4 vCPUs (Intel Xeon).", "r²SCAN single point with band energies (6 atoms, 486 k-points, bands at 138 k-points): 12 s on 4 vCPUs (Intel Xeon).", "Together these used 3.5 vCPU-minutes."]}}